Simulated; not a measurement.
{"formula": "Cu3Mn3O8", "space_group": "P4_332", "property": "refractive index and optical absorption", "method": {"name": "r²SCAN+U by independent particles, moved to HSE06's gap, without excitons, local fields, phonons or spin–orbit coupling", "program": "dft", "known_error": "Our tests don't cover a spectrum that fails its checks."}, "notes": ["HSE06 can hold up moments and open a false gap in a compound that is really a metal, as many with one d electron or a mixed valence are.", "Coordinates of k are in the reciprocal axes of the conventional cell.", "The remaining notes are on the crystal's structure and ground state.", "r²SCAN binds monovalent Cu in oxides too weakly against divalent Cu and the metal, by about 0.1 eV for each Cu atom in our test against measurement. So it makes Cu₂O unstable against CuO and Cu, though the real one is stable.", "r²SCAN+U can choose the wrong magnetic order, or give one to a crystal that really has none."], "caution": "Some of these results are doubtful; see the notes after them.", "structure": {"cell": {"a": 8.297}, "sites": [["Cu", "4a", 0.125, 0.125, 0.125], ["Cu", "8c", 0.5052, 0.5052, 0.5052], ["Mn", "12d", 0.125, 0.6216, 0.6284], ["O", "8c", 0.365, 0.365, 0.365], ["O", "24e", 0.1022, 0.8747, 0.1081]], "relaxed_in": "r²SCAN+U (U = 1.7 eV on Mn)", "starting_structure": "a calculated one from the Materials Project"}, "values": {"refractive_index_at_589_nm": null, "onset_of_direct_absorption_at_1_per_μm_eV": null}, "ground_state": {"method": "r²SCAN+U", "program": "dft", "energy_above_hull_meV_per_atom": 16, "magnetic_order": "ferrimagnetic"}, "notes_on_the_results": {"notes": ["The unshifted direct gap is under 0.15 eV. The dipoles grow as one over that gap, and a shift doesn't shrink them, so the absorption near the edge can be far too high. So none of the figures in these notes is given as a value.", "Optical spectrum by independent particles, in the DFT code with r²SCAN+U, without excitons, local fields, phonons or spin–orbit coupling. Every transition is moved up by 0.61 eV, which makes the least direct gap 0.72 eV, as in HSE06. That is also its band gap, to within 0.02 eV.", "The transition across r²SCAN+U's least direct gap, at a point near k = (0.08, 0.07, 0.07), is forbidden or nearly so: its Kane energy 2|p|²/m is under 0.01 eV. No transition at that point up to 3.0 eV higher has a mean Kane energy of 1 eV.", "Averaged over polarisations, absorption reaches 1 per μm (10⁴ cm⁻¹) at 0.72 eV, which is 0.01 eV above the band gap of 0.71 eV, and 10 per μm at 0.90 eV. At 589 nm (2.10 eV) it is 60 per μm.", "The polarisations' onsets lie close together: their spread, from where one reaches 1 per μm to where all do, is 0.02 eV.", "Up to 8 eV, the mean ε₂, smoothed by 0.1 eV, has peaks of 22 at 1.4 eV, 4.8 at 3.1 eV and 6.9 at 4.9 eV.", "With the ions held, the mean permittivity is 17.30 in the static limit, for a long-wave index of 4.16 and a birefringence of 0.081. At 589 nm the mean refractive index is 2.23, with a birefringence of 0.302. That photon's energy lies above the direct gap, so the index there is the real part of a complex one, and can change fast with the wavelength. The mean index doesn't rise from 656 nm to 486, where it is 2.97 and 1.39, so it has no Abbe number.", "Sunlight (AM1.5G) offers 60.4 mA/cm² above the band gap of 0.71 eV, of which a film 500 nm thick on a mirror, with no reflection at its front, absorbs 59.6. With only the radiative loss of a perfect absorber with that gap, the film's efficiency would be 23.6%.", "The shift exceeds the gap that it corrects, so the strength of the absorption near the edge is uncertain. In a magnet one shift for all transitions is crude, and those within an ion's own shell, which colour many such crystals, are missing. Its magnetic order, with its orbitals, has less symmetry than the given structure, and so adds to any difference between polarisations. Domains, or warmth, would average that part out.", "The order of its spins splits polarisations that the given structure makes alike, so the spread of the onsets is unsure, and the birefringence may owe something to that order.", "The remaining notes are on the crystal's structure and ground state.", "In its magnetic order, a distortion strains the crystal by up to 2.3% and shifts atoms by up to 0.10 Å, which is averaged out in the structure that is given.", "The crystal has moments on Cu, which has no U, and in our tests on such compounds so narrow a gap in r²SCAN+U was typically a seventh of HSE06's."]}, "run_times": {"this_property": ["HSE06 single point with band energies, 4 runs (56 atoms, 8 k-points, spin-polarised): from 2.8 min (bands at 8 k-points) to 4.1 min (bands at 12 k-points) on 32 vCPUs (AMD EPYC), summing to 14 min.", "PBEsol+U single point, 6 runs (56 atoms, 4 k-points, spin-polarised): 17 to 35 s each on 4 vCPUs (AMD EPYC), summing to 2.7 min.", "PBEsol+U search for the lowest filling of the orbitals (56 atoms, 4 k-points, spin-polarised, light settings): 48 s on 4 vCPUs (AMD EPYC).", "r²SCAN+U single point with independent-particle optics (56 atoms, 5×5×5 k-mesh, 513 bands, k·p interpolation between the k-points, spin-polarised): 5.4 min on 16 vCPUs (AMD EPYC).", "r²SCAN+U single point with independent-particle optics (56 atoms, 5×5×5 k-mesh, 1 k-point for the optics, 122 empty bands, spin-polarised): 6.9 min on 16 vCPUs (AMD EPYC).", "Together these used 11 vCPU-hours."]}}